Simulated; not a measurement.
{"formula": "CaCo4O8", "space_group": "C2/m", "property": "relaxed structure and formation energy", "method": {"name": "r²SCAN+U (U = 2.3 eV on Co)", "program": "dft", "known_error": "On oxides and halides with a U in our tests, it missed measured formation enthalpies by 0.03 eV per atom and volumes by 1% on average. Its competing phases and elements may have used one too. Put on one zero, their energies agreed within 0.13 meV per atom in nine of ten, but about one magnetic run in fifty ended in another state."}, "notes": ["A learned potential took the relaxation's first steps, and DFT finished it. No distortion of lower symmetry was looked for, except any that an order of spins or orbitals brings, so the crystal may be unstable against one.", "The hull is built from a list of measured and predicted phases of these elements, in the same method. Most of those were relaxed by a learned potential and then loosely by DFT, which in a few left the potential's cell as it was.", "The energies of the metals with a U, and of O₂, F₂ and Cl₂, each have a shift that is fitted to measured formation enthalpies.", "A label such as Co1 counts that element's sites, in the structure's order.", "The formation energy is relative to fcc Ca, Co's fitted energy and O₂'s fitted energy.", "In our tests on oxides, the gap in r²SCAN with a U missed measured ones by 0.5 eV on average, and was about as often too wide as too narrow.", "r²SCAN+U can choose the wrong magnetic order, or give one to a crystal that really has none.", "With a U, an order of the d orbitals can distort a crystal far more than it really does."], "caution": "Some of these results are doubtful; see the notes after them.", "structure": {"cell": {"a": 9.686, "b": 5.616, "c": 6.324, "beta": 119.72}, "sites": [["Ca", "2a", 0, 0, 0], ["Co", "2c", 0, 0, 0.5], ["Co", "2d", 0, 0.5, 0.5], ["Co", "4f", 0.25, 0.25, 0.5], ["O", "4i", 0.2252, 0, 0.6719], ["O", "4i", 0.2728, 0, 0.3197], ["O", "8j", 0.0284, 0.2492, 0.3217]], "relaxed_in": "r²SCAN+U (U = 2.3 eV on Co)", "before_relaxation": {"source": "a calculated one from the Materials Project", "space_group": "R-3m", "cell": {"a": 5.586, "c": 16.407}, "sites": [["Ca", "3a", 0, 0, 0], ["Co", "3b", 0, 0, 0.5], ["Co", "9d", 0.5, 0, 0.5], ["O", "6c", 0, 0, 0.2232], ["O", "18h", 0.1664, 0.8336, 0.1069]]}}, "values": {"formation_energy_eV_per_atom": -1.445, "energy_above_hull_meV_per_atom": 38, "band_gap_eV": 1.46, "gap_is_direct": false, "least_direct_gap_eV": 1.48, "density_g_per_cm3": 4.49, "volume_Å3_per_atom": 11.49, "magnetic_order": "antiferromagnetic", "kind_of_order_is_decided_in_this_method": true, "net_moment_μB_per_formula_unit": 0.0, "dimensions_of_bonding": 3, "is_polar": false, "nearest_neighbours_Å": {"Co–O": 1.86, "Ca–O": 2.37}, "neighbours": {"Ca": "6 O (4 at 2.37 and 2 at 2.40 Å)", "Co1 and Co2": "6 O at 1.89 to 1.91 Å [CoO₆ octahedron, angles 83 to 97°]", "Co3": "6 O (2 at 1.86, 2 at 1.87 and 2 at 1.89 Å) [CoO₆ octahedron, angles 83 to 97°]", "O1": "3 Co (2 at 1.86 and 1 at 1.89 Å)", "O2 and O3": "3 Co at 1.87 to 1.91 Å and 1 Ca at 2.37 to 2.40 Å"}, "shortest_distances_of_other_pairs_Å": {"Co–Co": 2.8, "Ca–Co": 3.16}, "lowest_mixture_of_other_formulas": [{"formula": "CaCo3O6", "space_group": "C2", "share_of_atoms": 0.769, "formation_energy_eV_per_atom": -1.622, "structure_is_from": "our own calculations"}, {"formula": "Co3O4", "space_group": "Fd-3m", "share_of_atoms": 0.179, "formation_energy_eV_per_atom": -1.309, "structure_is_from": "the Materials Project"}, {"formula": "O2", "share_of_atoms": 0.051}], "energy_above_that_mixture_meV_per_atom": 38}, "notes_on_the_results": {"notes": ["The crystal's relaxation began in space group R-3m with 13 atoms in the primitive cell, and didn't keep that symmetry.", "Through its 6 O, Ca shares edges with 6 Co, and corners with 6 Co. Through their 6 O, Co1 and Co3 each share edges with 2 Ca and 6 Co. Through its 6 O, Co2 shares edges with 6 Co, and corners with 6 Ca.", "Another structure of this formula, one from the Materials Project in space group C2/m too but with its atoms arranged differently, lies 41 meV per atom above the crystal.", "Occupations of the d shells' natural orbitals, out of 1 for each spin, with U = 2.3 eV on Co: Co2, 0.99 × 2, 0.98, 0.32 × 2 in both spins; Co3, majority 1.00 × 2, 0.99, 0.56, 0.54 and minority 0.99 × 2, 0.45, 0.39, 0.18; Co1, 0.99 × 2, 0.98, 0.35, 0.34 in both spins.", "The electrons with a U may settle in several states, and this is the lowest that a search found in this cell. The orbitals with a U have less symmetry than the starting structure, and the atoms were free to follow.", "The band gap is indirect, from the zone-boundary point k = (1, 0, 0) to Γ. The least direct gap lies at the zone-boundary point k = (1, 0, 0). Here k is in the reciprocal axes of the conventional cell."]}, "run_times": {"relaxation_and_ground_state": ["r²SCAN+U single point, 28 runs: from 5 s (13 atoms, 60 k-points, light settings) to 43 s (13 atoms, 60 k-points, spin-polarised) on 4 vCPUs (AMD EPYC), summing to 11 min.", "r²SCAN+U single point, 9 runs (spin-polarised): from 10 s (13 atoms, 160 k-points, light settings) to 51 s (26 atoms, 32 k-points, light settings) on 16 vCPUs, summing to 3.6 min.", "r²SCAN+U search for the lowest filling of the orbitals, 4 runs (13 atoms, spin-polarised, light settings): from 28 s (3×3×3 k-mesh) to 6.8 min (25 k-points) on 4 vCPUs (AMD EPYC), summing to 15 min.", "r²SCAN+U relaxation, 3 runs (13 atoms, spin-polarised): from 14 s (60 k-points, 7 steps) to 15 s (60 k-points, 6 steps) on 16 vCPUs (AMD EPYC), summing to 44 s.", "r²SCAN+U single point with band energies, 2 runs (13 atoms, 288 k-points, spin-polarised): 24 s (bands at 33 k-points) and 34 s (bands at 235 k-points) on 16 vCPUs (AMD EPYC).", "Together these used 3.1 vCPU-hours."]}}